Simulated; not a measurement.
{"formula": "ErNi2B2C", "space_group": "I4/mmm", "property": "electric field gradients and quadrupole couplings", "method": {"name": "r²SCAN", "program": "our DFT code", "known_error": "In our tests on 74 crystals, 83 quadrupole couplings of various elements lay typically 10% from the measured ones, and within 25% four times in five, though small ones can be far off."}, "notes": ["The gradients are for atoms at rest. Vzz is the tensor's principal value of largest size. A coupling is the size of eQVzz/h, for the isotope's tabulated quadrupole moment Q (Stone, IAEA, INDC(NDS)-0833, 2021).", "The gradient at Ni is less sure than the known error says. In our repeats of gradients over 0.3 × 10²¹ V/m² that passed our other checks, our DFT code's and VASP's sizes differed by over a quarter at 17 of 48 sites of Ni and 12 of 44 of Ir, against 4% of all others.", "In our tests on five metals of lanthanides with 4f in the core, each relaxed in both codes, our DFT code's and VASP's gradients at atoms other than the lanthanide and Pt differed by up to a quarter, and small ones and their asymmetries by more.", "Any hyperfine field from the 4f moments of Er is left out.", "The remaining notes are on the crystal's structure and ground state.", "Er is calculated as trivalent, with its 4f electrons held in the core, so their moment and levels are left out. Its PAW file is pslibrary's, regenerated with an added f projector that was set by agreement with VASP."], "caution": "Some of these results are doubtful; see the notes after them.", "values": {"sites": {"Er": {"Vzz_1e21_V_per_m2": null}, "Ni": {"Vzz_1e21_V_per_m2": 2.44, "asymmetry": 0.0, "isotope": "61Ni", "quadrupole_coupling_size_MHz": 9.55, "highest_NQR_line_MHz": 4.78}, "B": {"Vzz_1e21_V_per_m2": -1.3, "asymmetry": 0.0, "Vzz_axis": "along c (towards a neighbouring C)", "isotope": "11B", "quadrupole_coupling_size_MHz": 1.27, "highest_NQR_line_MHz": 0.637}, "C": {"Vzz_1e21_V_per_m2": -1.73, "asymmetry": 0.0}}}, "structure": {"cell": {"a": 3.481, "c": 10.459}, "sites": [["Er", "2a", 0, 0, 0], ["Ni", "4d", 0, 0.5, 0.25], ["B", "4e", 0, 0, 0.3577], ["C", "2b", 0, 0, 0.5]], "relaxed_in": "r²SCAN", "starting_structure": "a calculated one from the Materials Project"}, "ground_state": {"method": "r²SCAN", "program": "our DFT code", "energy_above_hull_meV_per_atom": 0, "magnetic_order_without_4f_moments": "none"}, "notes_on_the_results": {"notes": ["In 10²¹ V/m², Vzz comes out as +16.0 (asymmetry 0.00) at Er. That isn't given as a value, since the 4f electrons are frozen as a round shell, which leaves out their own gradient.", "By Löwdin's projections, B's p orbital along the axis of Vzz holds 0.96 electrons, and the two across it 0.87 each on average. These counts move charge from anions to cations, so they compare only between sites with like neighbours, and to about 0.03 electron. In our tests an imbalance of under 0.2 electron followed the gradient poorly.", "At Ni and C, a coarser mesh of k-points may change the gradient by up to a quarter, or by 0.04 × 10²¹ V/m² where it is small."]}, "run_times": {"this_property": ["Our DFT code, r²SCAN single point with electric field gradients (6 atoms, 6,561 k-points): 8 s on 16 vCPUs (AMD EPYC).", "Our DFT code, r²SCAN single point with electric field gradients (6 atoms, 3,087 k-points): 10 s on 4 vCPUs (AMD EPYC).", "Our DFT code, r²SCAN single point (6 atoms, 1,600 k-points): 18 s on 4 vCPUs (AMD EPYC).", "Together these used 4.0 vCPU-minutes."]}}